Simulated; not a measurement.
{"step": "Rh(hfac)* + O* → Rh(CF3C(O)CC(CF3)O)* + OH*", "abbreviations": {"hfac": "hexafluoroacetylacetonate, C5HO2F6"}, "face": "Rh(111)", "about": "Part of a network of reactions for the thermal atomic layer deposition of Rh on itself. The slab was cut from the crystal at rev-vdW-DF2's lattice (a = 3.811 Å), and is 6.6 Å thick, with its lowest 50% of atoms held. In rev-vdW-DF2's tests of this slab with Cl, CO and an adatom, a finer k-mesh than the energies' moved an energy of adsorption by up to 0.01 eV (0.6%), a wider cell (where the site was the same) by 0.04 eV (2.1%), and more held layers by 0.06 eV (3.0%), where the percentages are of those energies' mean size. The clean slab has no moment in rev-vdW-DF2, but r²SCAN+rVV10 has a magnetic state that is 3 meV an atom lower, which isn't used.", "method": "Plane-wave PAW DFT in our DFT code. rev-vdW-DF2 made the structures and vibrations, from starts that learned potentials proposed, and r²SCAN+rVV10, optB88-vdW and RPBE are single points on those structures. optB88-vdW is close kin to rev-vdW-DF2, so their agreement shows little, and RPBE has no dispersion, so it binds large fragments too weakly. A star marks what is adsorbed. Each fragment is alone in its cell on a clean face, where a film that grows is crowded and rough. Energies are electronic, with no zero-point energy unless they say so. The slab is Rh100, with its lowest 50 atoms held, in a cell of 1.57 nm² by 25 Å, with a dipole correction. Its k-mesh is 2×2 shifted for structures and 3×3 for energies, which are extrapolated from a Gaussian smearing of 0.2 eV. Each energy had a search for lower electronic states. rev-vdW-DF2's also tested for a magnet, and the other methods have spin only where it found one. Wavenumbers are with the slab held still, so by the reduced mass the stretch of a bond to one of its atoms is too low, by up to about half where that atom is much the lighter. Reactants and products are each at their lowest found, and apart, from runs that aren't among those timed here. Atoms count as bonded within 1.22 times the sum of their covalent radii plus 0.1 Å, and hollows of different stacking aren't told apart.", "search": "The learned potential PET-MAD began 18 scans and 40 guesses with the bonds half made, and refined the lowest, which it also tried at 24 other places. Another learned potential climbed from 32 copies of the lowest tops. DFT tried 4 of the lowest paths, and a lower one may exist. Moves between sites and conformers are taken to be faster than the step. One calculator jumped between all these structures, which is the likely cause of any warning on its trajectory's energy.", "known_errors": ["Against 15 barriers of small molecules on Ru, Rh, Ir and NiAl, derived from measurements (three are those of functionals that match molecular beams, one of them RPBE), the mean absolute error was 0.41 eV (46% of the mean size) in rev-vdW-DF2, 0.50 (55%) in r²SCAN+rVV10, 0.35 (39%) in optB88-vdW and 0.16 (18%) in RPBE. On average rev-vdW-DF2 put the 7 from the gas 0.56 eV (77%) too low, the 5 splittings on the surface 0.29 eV (31%) too low and the 3 recombinations 0.28 eV (22%) too high. In rev-vdW-DF2, 29 differences between them of over 0.2 eV (0.87 on average) were 58% off, and 86% had the right sign. So rev-vdW-DF2 missed our pass mark (0.2 eV and 25%, with differences under 50% off and 85% right in sign). RPBE met it. Trends between faces are barely tested. No measured case had a halogen, a precursor or a large ligand, or was on Mo or a silicide.", "In all 26 whole reactions that were checked against tabulated enthalpies (of metal halides, carbonyls and RuO₄), all four methods put the way from the gaseous precursor to the film too far uphill, by a mean 1.6 to 1.9 eV a molecule (47% to 57% of the mean size). Their spread doesn't show this error, and how it's shared among the steps is unknown.", "A random 162 steps were searched again on PET-MAD alone, about three times as hard and from another seed. In rev-vdW-DF2 its top was over 0.1 eV lower (about 14% of a typical barrier) in 24, and that much higher in 11. Only 10 of the lower ones were converged saddles that lead to the products, and those were at most 0.5 eV lower.", "As a test of the program alone, VASP made r²SCAN+rVV10 single points on the same structures for 1099 steps of smaller fragments without spin. Its barriers differed from our DFT code's by a mean 0.004 eV (0.6% of their mean size), and by at most 0.03."], "outcome": "The top is a saddle that was converged on DFT's forces, with a negative curvature along its mode. DFT relaxations from its two sides gave the structures before and after it. Those could stop at 0.05 eV/Å, so either may be a shelf and no true minimum.", "top_above_the_reactants_eV": {"rev-vdW-DF2": 1.76, "r²SCAN+rVV10": 1.78, "optB88-vdW": 1.86, "RPBE": 1.95, "range": "0.19 eV, 10% of their mean size (0.10 eV without RPBE)"}, "reaction_energy_eV": {"rev-vdW-DF2": 0.21, "r²SCAN+rVV10": 0.1, "optB88-vdW": 0.32, "RPBE": 0.36, "range": "0.26 eV, 105% of their mean size (0.22 eV without RPBE)", "signs": "agree"}, "rates": {"about": "By transition-state theory, at kT/h over the highest in free energy of the top and the two sides, with no tunnelling, diffusion or count of equivalent paths. Where two fragments meet, a constant is per site, and is to be multiplied by both coverages. The adsorbate's atoms vibrate harmonically on a rigid slab, with imaginary modes and those under 50 cm⁻¹ raised to that, which understates the entropy of what is loosely bound.", "°C": [200, 300, 400], "forward": {"rev-vdW-DF2_zero_point_change_to_the_top_eV": -0.16, "rev-vdW-DF2_prefactor_over_the_top_at_300_°C_per_s": "4.7e+12", "log10_rate_constant_per_s": {"rev-vdW-DF2": [-4.4, -1.4, 0.7], "r²SCAN+rVV10": [-4.6, -1.6, 0.6], "optB88-vdW": [-5.5, -2.2, 0.0], "RPBE": [-6.5, -3.1, -0.7], "range": [2.1, 1.7, 1.4], "range_without_RPBE": [1.1, 0.8, 0.7]}}, "backward": {"rev-vdW-DF2_zero_point_change_to_the_top_eV": -0.11, "rev-vdW-DF2_prefactor_over_the_top_at_300_°C_per_s": "5.0e+12", "log10_rate_constant_per_s": {"rev-vdW-DF2": [-2.7, 0.0, 1.9], "r²SCAN+rVV10": [-4.1, -1.1, 0.9], "optB88-vdW": [-2.5, 0.2, 2.0], "RPBE": [-3.1, -0.3, 1.6], "range": [1.6, 1.3, 1.1], "range_without_RPBE": [1.6, 1.3, 1.1]}}}, "in_rev-vdW-DF2": {"apart": {"Rh(hfac)*": "Rh to 3 Rh; O to 2 Rh; C to 1 Rh (×2)", "O*": "O to 3 Rh", "Rh(CF3C(O)CC(CF3)O)*": "Rh to 4 Rh; C to 1 Rh (×2); C to 3 Rh; O to 1 Rh", "OH*": "O to 3 Rh"}, "along_the_path": {"before": {"eV_against_the_top_on_the_structures_mesh": -1.33, "parting_C4–H5_Å": 1.09, "forming_H5–O16_Å": 2.11, "bonded": "Rh to 4 Rh; O to 1 Rh; C to 1 Rh (×2); O to 3 Rh"}, "top": {"eV_against_the_top_on_the_structures_mesh": 0.0, "parting_C4–H5_Å": 1.58, "forming_H5–O16_Å": 1.13, "bonded": "Rh to 3 Rh; O to 1 Rh; C to 1 Rh (×2); O to 3 Rh"}, "after": {"eV_against_the_top_on_the_structures_mesh": -0.93, "parting_C4–H5_Å": 3.04, "forming_H5–O16_Å": 0.98, "bonded": "Rh to 3 Rh; O to 1 Rh; C to 1 Rh; C to 2 Rh; O to 2 Rh"}}, "at_the_top": {"bonds_to_the_slab_Å": {"Rh1–Rh(s)": [2.46, 2.52, 2.71], "O2–Rh(s)": [2.16], "C3–Rh(s)": [2.07], "C4–Rh(s)": [2.21], "O16–Rh(s)": [2.05, 2.12, 2.23]}, "own_bonds_Å": {"Rh1–O2": 1.98, "O2–C3": 1.43, "C3–C4": 1.49, "C4–C6": 1.42, "Rh1–O7": 2.03, "C6–O7": 1.28, "C6–C8": 1.54, "C8–F9": 1.35, "C8–F10": 1.36, "C8–F11": 1.35, "C3–C12": 1.54, "C12–F13": 1.36, "C12–F14": 1.35, "C12–F15": 1.35}, "bader_charge_e": -1.15, "bader_charges_e": {"Rh1": 0.54, "O2": -0.85, "C3": 0.37, "C4": -0.28, "C6": 0.75, "O7": -1.01, "C8": 1.76, "F9": -0.64, "F10": -0.63, "F11": -0.61, "C12": 1.75, "F13": -0.61, "F14": -0.64, "F15": -0.64, "O16": -0.91}, "work_function_eV": {"clean": 5.42, "with_it": 5.7}, "d_band_centre_of_the_bonded_atoms_when_clean_eV": -1.77, "largest_move_of_a_slab_atom_Å": 0.19, "wavenumbers_cm-1": "970i 43 50 55 60 62 71 88 106 133 150 177 196 199 238 248 268 276 306 350 374 402 431 461 487 493 502 517 562 565 620 666 687 730 740 849 879 982 1048 1060 1067 1097 1115 1144 1183 1276 1337 1441", "structure_Å": "Rh1 0.00 0.00 2.03; O2 0.99 1.71 2.12; C3 0.17 2.88 2.02; C4 -1.32 2.78 2.03; H5 -1.96 4.23 2.05; C6 -1.96 1.81 2.85; O7 -1.43 0.72 3.28; C8 -3.38 2.01 3.42; F9 -3.95 3.17 3.04; F10 -4.20 1.00 3.04; F11 -3.32 2.00 4.76; C12 0.73 3.83 3.09; F13 0.48 3.34 4.33; F14 2.07 3.98 2.98; F15 0.18 5.07 3.03; O16 -2.33 5.12 1.47; Rh(s) 0.29 -1.37 0.00; Rh(s) -1.11 1.01 0.00; Rh(s) 1.63 1.08 0.16; Rh(s) 0.34 3.43 0.03; Rh(s) -2.37 3.31 0.17; Rh(s) -3.78 5.75 0.06; Rh(s) -1.03 5.78 0.04"}}, "notes": ["Whatever has over nine atoms other than H is in a wider cell than the rest. Each energy is taken against its own cell's clean slab."], "run_times": ["a search for a fragment's poses with the learned potential PET-MAD (115 atoms): 892 s on 16 vCPUs (AMD EPYC).", "a search for a step's saddles with the learned potential PET-MAD (116 atoms): 3,603 s on 16 vCPUs (Intel Xeon).", "rev-vdW-DF2 search for a saddle and its ends in our DFT code, with the learned potential PET-MAD choosing the steps, 2 runs (116 atoms): 1,480 to 2,530 s each on 16 vCPUs (AMD EPYC, Intel Xeon).", "rev-vdW-DF2 relaxation of a slab in our DFT code (100 atoms): 59 s on 16 vCPUs (AMD EPYC).", "rev-vdW-DF2 single point on a slab in our DFT code, with a search for lower electronic states, 3 runs (100 to 116 atoms): 37 to 999 s each on 16 vCPUs (AMD EPYC).", "r²SCAN+rVV10 single point on a slab in our DFT code, with a search for lower electronic states, 2 runs (100 to 116 atoms): 352 to 848 s each on 16 vCPUs (AMD EPYC, Intel Xeon).", "optB88-vdW single point on a slab in our DFT code, with a search for lower electronic states, 2 runs (100 to 116 atoms): 75 to 177 s each on 16 vCPUs (AMD EPYC).", "RPBE single point on a slab in our DFT code, with a search for lower electronic states, 2 runs (100 to 116 atoms): 57 to 380 s each on 16 vCPUs (AMD EPYC, Intel Xeon).", "searches for saddles and their ends with a learned potential, and not DFT (116 atoms): 22 s on one shared H100.", "rev-vdW-DF2 force constants of an adsorbate by finite differences in our DFT code, 3 runs (116 atoms): 1,385 to 2,512 s each on 16 vCPUs (AMD EPYC, Intel Xeon)."]}